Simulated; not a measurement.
{"material": "R-3m RbPrSe₂(10-11) on P4₂/ncm AuBr(001)", "family": "junctions of semiconductors and insulators", "design": {"substrate": "AuBr", "film": "RbPrSe2", "fit": 1}, "method": "One abrupt interface between two stoichiometric slabs in vacuum, at 0 K, with the film strained to the substrate. Indices are on the axes of each space group's standard setting. Each crystal was relaxed beforehand in r²SCAN+rVV10 in VASP. The learned potential PET-MAD ranked its faces and endings, and with D3 chose the arrangement, and but for magnetic metals and some other magnets set the film's thinning and inner displacements and each slab's far face, which DFT holds as they are. r²SCAN+rVV10 in our DFT code (PAW, 480 eV, dipole correction) relaxed up to 6 Å on each side of the interface, and the same atoms of each slab alone, for up to three pairs of endings. The values are those of the pair with the highest work of separation less the cost of its two cuts, which is the potential's less what the bare slabs gain in DFT. Band edges are those of the unstrained bulk crystals in HSE06, plus any spin–orbit shift from r²SCAN in VASP, lined up by the atoms' potentials in each slab's middle, and followed to the interface along any field there.", "check_against_measurements": {"summary": "The valence offsets were compared with published measurements on 103 pairs, whatever face was measured, and the conduction offsets on 40, many of them derived from measured gaps. They were 0.91 and 0.93 eV off (root mean square). Half of the valence offsets were within 0.38 eV, but 19 missed by over 1 eV, and the worst by 3.9 eV. Sorted afterwards, those with a face that is said to be made neutral by a partly filled plane, or with a warning of a field, did no better than predicting no change, and those with a gap of over 6 eV were about 1.2 eV off. The work and the dipole are unchecked. About a fifth of the library was added after this comparison: most of its magnets, ordered alloys and semimetals, every crystal of over 24 atoms, and those with Pr, Nd or a noble gas.", "properties": {"valence offset": {"bar": "missed, with a mean error in a change of 0.92 eV, against a bar of 0.35 and 1.76 for predicting no change", "least_change_taken_as_resolved": "0.95 eV"}, "conduction offset": {"bar": "missed, with a mean error in a change of 0.70 eV, against a bar of 0.35 and 1.42 for predicting no change", "least_change_taken_as_resolved": "0.95 eV"}}}, "warnings": ["The 4f electrons of Pr are held in the core, as for a trivalent atom, by pslibrary's PAW files with an added f projector that was set by agreement with VASP.", "In real RbPrSe₂, 4f levels can lie inside this gap, which may then be narrower, and neither code has them.", "Nothing tests how far the two crystals would react in time, or whether this interface could be grown. Other faces, endings or oxygen contents can give very different values."], "caution": "Some of these results are doubtful; see the notes after them.", "substrate": {"formula": "AuBr", "space_group": "P4_2/ncm", "lattice_lengths_A": [4.184, 4.184, 12.564], "face": "(001)", "cells_in_the_ending": 1, "outer_planes_before_relaxing": "Br, Au₂ at 2.0 Å", "on_the_relaxed_bare_face": "each element's outermost atom lies at a depth of 0.0 Å for Br and 2.0 Å for Au", "hse06_gap_eV": 2.5, "r2scan_rvv10_gap_without_spin_orbit_coupling_eV": 1.82, "spin_orbit_coupling_included": true, "bare_ionisation_energy_eV": 5.8, "bare_electron_affinity_eV": 3.3}, "film": {"formula": "RbPrSe2", "space_group": "R-3m", "lattice_lengths_A": [4.378, 4.378, 23.768], "face": "(10-11)", "cells_in_the_ending": 2, "outer_planes_before_relaxing": "Rb, Se₂ at 0.9 Å, Pr₂ at 1.9 Å, Se₂ at 2.9 Å", "on_the_relaxed_bare_face": "each element's outermost atom lies at a depth of 0.0 Å for Rb, 0.9 Å for Se and 2.1 Å for Pr", "note": "The lattice lengths are the unstrained crystal's, and the bare levels the strained film's.", "hse06_gap_eV": 2.51, "r2scan_rvv10_gap_without_spin_orbit_coupling_eV": 2.19, "spin_orbit_coupling_included": true, "bare_ionisation_energy_eV": 4.65, "bare_electron_affinity_eV": 2.14}, "fit": "4 cells of RbPrSe₂(10-11) on 8 of AuBr(001), with [01-1-1] along [100], in 140.0 Å² and 176 atoms; the film is strained by +1.4% and −1.7% in the plane and +0.0% along its normal", "values": {"valence_offset_eV": 0.69, "conduction_offset_eV": 0.7, "work_of_separation_J_per_m2": 0.2, "shortest_distance_across_A": 3.3, "interface_dipole_eV": -0.46, "alignment": "staggered (type II), with the lower conduction edge in AuBr and the higher valence edge in RbPrSe₂"}, "standard_errors": {}, "definitions": {"valence_offset_eV": "The film's valence edge less the substrate's.", "conduction_offset_eV": "The film's conduction edge less the substrate's.", "work_of_separation_J_per_m2": "The energy to part the interface into two relaxed slabs, with the film still strained.", "shortest_distance_across_A": "The shortest distance between an atom of the substrate and one of the film.", "interface_dipole_eV": "How far joining raises the film's levels against the substrate's, from where a common vacuum level puts them."}, "search": ["the learned potential PET-MAD, with D3's dispersion, relaxed 32 placings, and has a work of separation of 0.30 J/m² for this one", "AuBr ends, before relaxing and in one cell of its face, in Br, Au₂ at 2.0 Å", "RbPrSe₂(10-11) is made neutral by a partly filled outer plane, and ends, before relaxing and in 2 cells of its face, in Rb, Se₂ at 0.9 Å, Pr₂ at 1.9 Å, Se₂ at 2.9 Å", "the potential has no spin, and was given La in place of Pr"], "other_endings": [], "bonding": "shortest distance across 3.30 Å (Rb–Br, the film's atom first); contacts within 1.17 times their covalent radii and 0.7 Å of both atoms' shortest: Rb–Br 4.3 per nm² at 3.30–3.94 Å", "structure": {"cell_A": [[-8.367, 0.0, 0.0], [-4.184, -16.735, 0.0], [0.0, 0.0, 51.2]], "symbols": "Br Au Au Br Br Au Au Br Br Au Au Br Br Au Au Br Br Au Au Br Br Au Au Br Br Au Au Br Br Au Au Br Br Au Au Br Br Au Au Br Br Au Au Br Br Au Au Br Br Au Au Br Br Au Au Br Br Au Au Br Br Au Au Br Br Au Au Br Br Au Au Br Br Au Au Br Br Au Au Br Br Au Au Br Br Au Au Br Br Au Au Br Br Au Au Br Rb Se Se Pr Pr Se Se Rb Rb Se Se Pr Pr Se Se Rb Rb Se Se Pr Pr Se Se Rb Rb Se Se Pr Pr Se Se Rb Rb Se Se Pr Pr Se Se Rb Rb Se Se Pr Pr Se Se Rb Rb Se Se Pr Pr Se Se Rb Rb Se Se Pr Pr Se Se Rb Rb Se Se Pr Pr Se Se Rb Rb Se Se Pr Pr Se Se Rb", "substrate_atoms": 96, "positions_from_the_learned_potential_A": [[-8.37, -10.46, 6.78], [-7.32, -11.51, 8.77], [-5.23, -9.42, 8.78], [-6.27, -12.56, 10.76], [-8.37, -10.46, 13.06], [-5.23, -11.5, 15.05], [-7.32, -9.41, 15.05], [-6.28, -12.55, 17.03], [-8.39, -10.42, 19.35], [-7.29, -11.54, 21.27], [-5.2, -9.41, 21.36], [-6.23, -12.74, 23.17], [-8.37, -6.28, 6.78], [-7.32, -7.33, 8.77], [-5.23, -5.24, 8.78], [-6.27, -8.37, 10.76], [-8.37, -6.28, 13.06], [-5.23, -7.32, 15.05], [-7.32, -5.23, 15.05], [-6.28, -8.37, 17.03], [-8.36, -6.32, 19.27], [-7.31, -7.34, 21.27], [-5.27, -5.23, 21.35], [-6.17, -8.22, 23.32], [-8.37, -2.09, 6.78], [-7.32, -3.14, 8.77], [-5.23, -1.05, 8.78], [-6.27, -4.19, 10.76], [-8.37, -2.09, 13.06], [-5.23, -3.14, 15.05], [-7.32, -1.05, 15.05], [-6.28, -4.18, 17.03], [-8.34, -2.1, 19.3], [-7.36, -3.16, 21.32], [-5.32, -1.01, 21.38], [-6.52, -4.35, 23.36], [-4.18, -10.46, 6.78], [-3.14, -11.51, 8.77], [-9.41, -9.42, 8.78], [-10.46, -12.56, 10.76], [-4.18, -10.46, 13.06], [-9.41, -11.5, 15.05], [-3.14, -9.41, 15.05], [-10.46, -12.55, 17.03], [-4.14, -10.51, 19.41], [-3.11, -11.51, 21.43], [-9.36, -9.43, 21.4], [-10.43, -12.56, 23.47], [-4.18, -6.28, 6.78], [-3.14, -7.33, 8.77], [-9.41, -5.24, 8.78], [-10.46, -8.37, 10.76], [-4.18, -6.28, 13.06], [-9.41, -7.32, 15.05], [-3.14, -5.23, 15.05], [-2.09, -8.37, 17.03], [-4.14, -6.29, 19.42], [-3.08, -7.35, 21.39], [-9.43, -5.23, 21.21], [-10.39, -8.39, 23.43], [-4.18, -2.09, 6.78], [-3.14, -3.14, 8.77], [-1.04, -1.05, 8.78], [-2.09, -4.19, 10.76], [-4.18, -2.09, 13.06], [-1.05, -3.14, 15.05], [-3.14, -1.05, 15.05], [-2.09, -4.18, 17.03], [-4.28, -2.03, 19.36], [-3.18, -3.13, 21.28], [-1.08, -1.04, 21.24], [-2.11, -4.24, 23.24], [-8.37, -14.65, 6.78], [-7.32, -15.69, 8.77], [-5.23, -13.6, 8.78], [-2.09, -0.01, 10.76], [-8.37, -14.64, 13.06], [-5.23, -15.69, 15.05], [-7.32, -13.6, 15.05], [-2.09, 0.0, 17.03], [-8.46, -14.56, 19.32], [-7.37, -15.69, 21.23], [-5.19, -13.64, 21.12], [-6.34, -16.73, 23.22], [-4.18, -14.65, 6.78], [-11.5, -15.69, 8.77], [-9.41, -13.6, 8.78], [-6.27, -0.01, 10.76], [-4.18, -14.64, 13.06], [-9.41, -15.69, 15.05], [-11.5, -13.6, 15.05], [-6.28, 0.0, 17.03], [-4.1, -14.71, 19.19], [-11.51, -15.69, 21.27], [-9.44, -13.57, 21.38], [-10.58, -16.64, 23.41], [-1.74, -0.84, 44.42], [-7.67, -14.93, 43.48], [-4.58, -2.29, 43.53], [-6.56, -4.07, 42.4], [-9.75, -16.58, 42.35], [-8.0, -1.48, 41.57], [-8.98, -5.64, 41.51], [-5.72, -15.4, 40.7], [-2.61, -2.93, 40.73], [-5.6, -4.3, 39.66], [-4.55, -0.13, 39.64], [-6.92, -1.75, 38.71], [-7.97, -5.94, 38.71], [-3.99, -15.92, 37.72], [-0.85, -3.37, 37.72], [-3.82, -4.81, 36.84], [-2.77, -0.63, 36.84], [-5.73, -2.07, 35.96], [-6.77, -6.26, 35.96], [-11.17, -16.24, 34.97], [-8.03, -3.69, 34.97], [-1.96, -5.31, 33.97], [-0.91, -1.13, 33.97], [-3.88, -2.57, 33.1], [-7.01, -15.12, 33.1], [-9.97, -16.56, 32.22], [-6.84, -4.01, 32.22], [-9.14, -5.65, 31.15], [-8.06, -1.46, 31.15], [-2.05, -3.09, 30.27], [-5.19, -15.64, 30.26], [-4.01, -0.26, 29.17], [-5.12, -4.5, 29.21], [-8.12, -5.97, 28.41], [-6.97, -1.73, 28.4], [-1.0, -3.38, 27.53], [-4.17, -15.87, 27.48], [-2.02, -0.9, 26.57], [-3.17, -4.99, 26.56], [-4.52, -2.26, 25.05], [-3.84, -9.21, 44.42], [-5.58, -6.56, 43.48], [-6.67, -10.66, 43.53], [-8.65, -12.44, 42.4], [-7.66, -8.21, 42.35], [-10.1, -9.84, 41.57], [-11.07, -14.01, 41.51], [-3.62, -7.03, 40.7], [-4.7, -11.3, 40.73], [-7.69, -12.66, 39.66], [-6.64, -8.5, 39.64], [-9.02, -10.12, 38.71], [-10.06, -14.3, 38.71], [-1.9, -7.56, 37.72], [-2.95, -11.74, 37.72], [-5.91, -13.18, 36.84], [-4.86, -9.0, 36.84], [-7.82, -10.44, 35.96], [-8.87, -14.62, 35.96], [-9.08, -7.87, 34.97], [-10.12, -12.06, 34.97], [-4.05, -13.68, 33.97], [-3.01, -9.49, 33.97], [-5.97, -10.93, 33.1], [-4.92, -6.75, 33.1], [-7.88, -8.19, 32.22], [-8.93, -12.38, 32.22], [-11.23, -14.0, 31.16], [-10.17, -9.82, 31.14], [-4.16, -11.45, 30.27], [-3.12, -7.28, 30.26], [-6.15, -8.63, 29.21], [-7.19, -12.87, 29.23], [-10.18, -14.25, 28.43], [-9.13, -10.08, 28.37], [-3.2, -11.73, 27.49], [-2.21, -7.51, 27.46], [-4.26, -9.27, 26.51], [-5.28, -13.41, 26.53], [-7.22, -10.65, 25.48]], "relaxed_positions_A": [[-8.37, -10.46, 6.78], [-7.32, -11.51, 8.77], [-5.23, -9.42, 8.78], [-6.27, -12.56, 10.76], [-8.37, -10.46, 13.06], [-5.23, -11.5, 15.05], [-7.32, -9.41, 15.05], [-6.28, -12.55, 17.03], [-8.35, -10.45, 19.36], [-7.27, -11.57, 21.3], [-5.21, -9.42, 21.36], [-6.2, -12.73, 23.22], [-8.37, -6.28, 6.78], [-7.32, -7.33, 8.77], [-5.23, -5.24, 8.78], [-6.27, -8.37, 10.76], [-8.37, -6.28, 13.06], [-5.23, -7.32, 15.05], [-7.32, -5.23, 15.05], [-6.28, -8.37, 17.03], [-8.35, -6.31, 19.31], [-7.32, -7.35, 21.31], [-5.27, -5.23, 21.33], [-6.16, -8.24, 23.33], [-8.37, -2.09, 6.78], [-7.32, -3.14, 8.77], [-5.23, -1.05, 8.78], [-6.27, -4.19, 10.76], [-8.37, -2.09, 13.06], [-5.23, -3.14, 15.05], [-7.32, -1.05, 15.05], [-6.28, -4.18, 17.03], [-8.35, -2.09, 19.3], [-7.38, -3.16, 21.31], [-5.31, -1.03, 21.36], [-6.48, -4.31, 23.32], [-4.18, -10.46, 6.78], [-3.14, -11.51, 8.77], [-9.41, -9.42, 8.78], [-10.46, -12.56, 10.76], [-4.18, -10.46, 13.06], [-9.41, -11.5, 15.05], [-3.14, -9.41, 15.05], [-10.46, -12.55, 17.03], [-4.15, -10.5, 19.4], [-3.11, -11.54, 21.4], [-9.37, -9.43, 21.38], [-10.46, -12.61, 23.41], [-4.18, -6.28, 6.78], [-3.14, -7.33, 8.77], [-9.41, -5.24, 8.78], [-10.46, -8.37, 10.76], [-4.18, -6.28, 13.06], [-9.41, -7.32, 15.05], [-3.14, -5.23, 15.05], [-2.09, -8.37, 17.03], [-4.15, -6.29, 19.4], [-3.09, -7.36, 21.37], [-9.46, -5.23, 21.25], [-10.47, -8.46, 23.38], [-4.18, -2.09, 6.78], [-3.14, -3.14, 8.77], [-1.04, -1.05, 8.78], [-2.09, -4.19, 10.76], [-4.18, -2.09, 13.06], [-1.05, -3.14, 15.05], [-3.14, -1.05, 15.05], [-2.09, -4.18, 17.03], [-4.26, -2.06, 19.36], [-3.17, -3.15, 21.29], [-1.1, -1.03, 21.25], [-2.2, -4.28, 23.27], [-8.37, -14.65, 6.78], [-7.32, -15.69, 8.77], [-5.23, -13.6, 8.78], [-2.09, -0.01, 10.76], [-8.37, -14.64, 13.06], [-5.23, -15.69, 15.05], [-7.32, -13.6, 15.05], [-2.09, 0.0, 17.03], [-8.43, -14.59, 19.32], [-7.35, -15.71, 21.25], [-5.21, -13.65, 21.14], [-6.36, -16.77, 23.26], [-4.18, -14.65, 6.78], [-11.5, -15.69, 8.77], [-9.41, -13.6, 8.78], [-6.27, -0.01, 10.76], [-4.18, -14.64, 13.06], [-9.41, -15.69, 15.05], [-11.5, -13.6, 15.05], [-6.28, 0.0, 17.03], [-4.12, -14.69, 19.2], [-11.52, -15.7, 21.25], [-9.43, -13.6, 21.36], [-10.59, -16.7, 23.35], [-1.76, -0.8, 44.34], [-7.69, -14.89, 43.41], [-4.6, -2.25, 43.45], [-6.58, -4.04, 42.33], [-9.77, -16.54, 42.28], [-8.02, -1.44, 41.49], [-9.0, -5.61, 41.43], [-5.74, -15.36, 40.62], [-2.63, -2.89, 40.65], [-5.62, -4.26, 39.58], [-4.57, -0.1, 39.57], [-6.94, -1.72, 38.64], [-7.99, -5.9, 38.64], [-4.01, -15.89, 37.64], [-0.87, -3.34, 37.64], [-3.84, -4.78, 36.77], [-2.79, -0.59, 36.77], [-5.75, -2.04, 35.89], [-6.79, -6.22, 35.89], [-11.19, -16.2, 34.89], [-8.05, -3.65, 34.89], [-1.98, -5.27, 33.9], [-0.93, -1.09, 33.9], [-3.9, -2.53, 33.02], [-7.03, -15.08, 33.02], [-9.99, -16.52, 32.14], [-6.85, -3.97, 32.14], [-9.14, -5.62, 31.15], [-8.07, -1.44, 31.15], [-2.07, -3.05, 30.25], [-5.21, -15.62, 30.24], [-4.02, -0.23, 29.14], [-5.11, -4.5, 29.16], [-8.1, -5.94, 28.39], [-6.95, -1.71, 28.33], [-1.02, -3.36, 27.59], [-4.19, -15.84, 27.55], [-1.98, -0.89, 26.47], [-3.12, -5.0, 26.47], [-4.7, -2.25, 25.33], [-3.86, -9.17, 44.34], [-5.6, -6.52, 43.41], [-6.69, -10.62, 43.45], [-8.67, -12.4, 42.33], [-7.68, -8.17, 42.28], [-10.12, -9.81, 41.49], [-11.09, -13.97, 41.43], [-3.64, -6.99, 40.62], [-4.72, -11.26, 40.65], [-7.71, -12.63, 39.58], [-6.66, -8.46, 39.57], [-9.04, -10.08, 38.64], [-10.08, -14.27, 38.64], [-1.92, -7.52, 37.64], [-2.96, -11.7, 37.64], [-5.93, -13.14, 36.77], [-4.88, -8.96, 36.77], [-7.84, -10.4, 35.89], [-8.89, -14.59, 35.89], [-9.1, -7.84, 34.89], [-10.14, -12.02, 34.89], [-4.07, -13.64, 33.9], [-3.03, -9.46, 33.9], [-5.99, -10.9, 33.02], [-4.94, -6.71, 33.02], [-7.9, -8.16, 32.14], [-8.95, -12.34, 32.14], [-11.23, -13.98, 31.15], [-10.18, -9.8, 31.16], [-4.19, -11.42, 30.25], [-3.14, -7.25, 30.25], [-6.14, -8.61, 29.16], [-7.2, -12.88, 29.19], [-10.17, -14.25, 28.38], [-9.12, -10.07, 28.34], [-3.19, -11.7, 27.57], [-2.18, -7.49, 27.55], [-4.18, -9.25, 26.41], [-5.23, -13.39, 26.45], [-7.16, -10.65, 25.58]], "largest_force_eV_per_A": 0.074}, "notes_on_the_results": {"warnings": ["RbPrSe₂'s bare levels, and so the dipole, are those of its partly filled plane, and may be far from a real surface's. So may the line-up, where the crystals hardly bond.", "The calculated cell of AuBr differs in shape from its measured one by over 5%, so the fit and the strains may not be the real crystal's."]}, "run_times": ["structure search with the learned potential PET-MAD and D3 (176 atoms): 206 s on 16 vCPUs (AMD EPYC).", "r²SCAN+rVV10 potentials and edges of a bulk crystal in our DFT code, 2 runs (4 to 8 atoms): 5 to 6 s each on 16 vCPUs (AMD EPYC).", "HSE06 band edges of a bulk crystal in our DFT code (8 atoms): 9 s on 16 vCPUs (AMD EPYC).", "HSE06 band edges of a bulk crystal in our DFT code (4 atoms): 21 s on 16 vCPUs (AMD EPYC).", "r²SCAN+rVV10 relaxation of a slab in our DFT code, 3 runs (80 to 176 atoms): 98 to 1,904 s each on 16 vCPUs (Intel Xeon).", "r²SCAN+rVV10 single point of a slab in our DFT code, 3 runs (80 to 176 atoms): 127 to 980 s each on 16 vCPUs (Intel Xeon)."]}